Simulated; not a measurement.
{"formula": "BiMnCl6", "space_group": "C2", "property": "one free layer's structure and bands, and the energy to peel it off the crystal", "method": {"name": "r²SCAN+U+rVV10 (U = 1.7 eV on Mn), with HSE06 for the gap that is marked so", "program": "dft", "known_error": "Layers with moments or a Hubbard U are all but untested against measurement, and in our tests of r²SCAN+rVV10 on others its exfoliation energies lay within the wide scatter of measurements for three crystals and 35% under the one measurement for a fourth, the gaps of 11 monolayers were on average a fifth narrower than tunnelling spectra give on a substrate (which itself narrows them), and the ionisation energies of three dichalcogenides were within 0.15 eV of the usual values on a substrate, so that with the narrow gaps their affinities came out 0.4 to 0.6 eV too large, while wide-gap BN's ionisation energy was 1.5 eV too small. Those tests were all without HSE06."}, "notes": ["Here k is in the reciprocal vectors of the layer's cell.", "The layer's gap and levels depend on the Hubbard U, and on the program: in our tests on three such layers, two programs' gaps differed by 0.03 to 0.5 eV.", "The layer's other figures leave out spin–orbit coupling.", "The free layer keeps the order of spins that it has within the crystal, and no other was tried.", "The shortest contact between the crystal's layers is Cl–Cl.", "The layer was relaxed with about 14 Å of vacuum between its images, keeping its symmetry, and wasn't tested for distortions or unstable vibrations. Its cell is converged to about 0.3% by its stress, with any steps made between relaxations in fixed cells.", "The space group and the ground state are the bulk crystal's, as are the sizes of the errors in the later notes, though their warnings about the method hold for the layer too.", "The remaining notes are on the crystal's structure and ground state.", "In our tests on five chlorides and bromides, the gap in r²SCAN with a U was up to 1.5 eV too narrow.", "r²SCAN+U+rVV10 can choose the wrong magnetic order, or give one to a crystal that really has none."], "caution": "Some of these results are doubtful; see the notes after them.", "structure": {"free_layer": {"layer_group_in_its_standard_setting": "c211", "cell": {"a": 6.527, "b": 6.632, "gamma": 119.47}, "columns": ["element", "x", "y", "height_Å", "moment_within_its_sphere_μB"], "atoms": [["Bi", 0.0006, 0.0012, 0.0, 0.01], ["Mn", 0.3274, 0.6549, 0.0, 3.76], ["Cl", 0.3155, 0.9429, -1.472, 0.01], ["Cl", 0.0185, 0.3415, -1.433, 0.01], ["Cl", 0.6041, 0.6483, -1.364, -0.06], ["Cl", 0.0442, 0.6483, 1.364, -0.06], ["Cl", 0.3231, 0.3415, 1.433, 0.01], ["Cl", 0.6274, 0.9429, 1.472, 0.01]], "relaxed_in": "r²SCAN+U+rVV10 (U = 1.7 eV on Mn)"}, "bulk_crystal": {"cell": {"a": 6.484, "b": 11.581, "c": 6.069, "beta": 108.86}, "sites": [["Bi", "2a", 0, 0, 0], ["Mn", "2a", 0, 0.3246, 0], ["Cl", "4c", 0.2165, 0.3208, 0.77], ["Cl", "4c", 0.2281, 0.1701, 0.2526], ["Cl", "4c", 0.2298, 0.4712, 0.256]], "relaxed_in": "r²SCAN+U+rVV10 (U = 1.7 eV on Mn)", "starting_structure": "a calculated one from the Open Quantum Materials Database"}}, "values": {"exfoliation_energy_meV_per_Å2": 11.5, "exfoliation_energy_meV_per_atom": 54, "layer_band_gap_eV": 0.78, "layer_gap_is_direct": null, "layer_least_direct_gap_within_one_spin_eV": 0.81, "layer_least_direct_gap_at": "a point near k = (0.35, −0.17)", "layer_band_gap_hse06_eV": 1.8, "layer_band_gap_with_spin_orbit_eV": 0.78, "layer_ionisation_energy_eV": 7.6, "layer_electron_affinity_eV": 6.82, "layer_magnetic_order": "ferromagnetic", "layer_net_moment_μB_per_formula_unit": 4.0, "layer_thickness_between_outermost_nuclei_Å": 2.94, "layer_strain_when_freed_percent": {"least": -0.3, "greatest": 0.7}, "layer_spacing_in_the_crystal_Å": 5.74, "shortest_contact_between_layers_Å": 3.56}, "ground_state": {"method": "r²SCAN+U+rVV10", "program": "dft", "energy_above_hull_meV_per_atom": 31, "magnetic_order": "ferromagnetic", "kind_of_order_is_decided_in_this_method": false}, "notes_on_the_results": {"notes": ["The layer's gap comes out indirect, with its valence top at Γ and its conduction bottom at a point near k = (0.4, −0.2), but by under 0.1 eV, too little for the method to settle.", "In HSE06, by the DFT code, at the same positions and without spin–orbit coupling, the layer's gap is 1.80 eV. The crystal's gap in HSE06 is 1.59 eV.", "In the DFT code's r²SCAN+U+rVV10, the layer's gap is 0.78 eV with spin–orbit coupling and 0.78 eV without. The gaps alone don't show whether it has inverted the bands. The run with the coupling was started with the spins along the layer's normal.", "Its electrons with a Hubbard U keep the orbitals that they fill in the crystal.", "The remaining notes are on the crystal's structure and ground state.", "The magnetic order is undecided, since the lowest states are too close to rank with confidence.", "The gap depends on the order: in r²SCAN+U+rVV10 and on the same k-points, another state, with opposed spins and no net moment, has a gap that is 0.11 eV wider."]}, "run_times": {"this_property": ["r²SCAN+U+rVV10 single point, 10 runs (8 atoms, 175 k-points, spin-polarised): 10 to 24 s each on 16 vCPUs, summing to 2.3 min.", "r²SCAN+U+rVV10 single point, 2 runs (8 atoms, 25 k-points, spin-polarised, cell with vacuum): 27 to 73 s each on 4 vCPUs.", "r²SCAN+U+rVV10 relaxation in a fixed cell, 4 runs (8 atoms, 25 k-points, spin-polarised, cell with vacuum, 6 steps): 13 to 20 s each on 16 vCPUs, summing to 66 s.", "r²SCAN+U+rVV10 single point with band energies, 7 runs (8 atoms, spin-polarised, cell with vacuum): from 14 s (24 k-points, bands at 18 k-points) to 59 s (25 k-points, bands at 80 k-points) on 16 vCPUs, summing to 3.2 min.", "HSE06 single point with band energies, 2 runs (8 atoms, spin-polarised): 40 s (12 k-points, bands at 5 k-points, cell with vacuum) and 43 s (36 k-points, bands at 6 k-points) on 16 vCPUs.", "r²SCAN+U+rVV10+SOC single point with band energies, 2 runs (8 atoms, 24 k-points, cell with vacuum): 24 s (with a search for the band edges over many further k-points) and 62 s (bands at 18 k-points) on 16 vCPUs.", "Together these used 2.6 vCPU-hours."]}}